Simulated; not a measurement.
{"series": "Ions by the loss of F from SnF₄₋ₙ(NH2)ₙ, in the gas", "what_changes": "the number of F ligands that NH2 replaces, n", "about": "These values are gathered from the members' own records, and the series may have further members that aren't given here. A pair of members is compared in the methods that have both. The methods disagree on it if two put it in opposite orders, each by more than any stated margin, and it's otherwise too close to tell if one is within that margin. Signs are counted likewise. A percentage is null where the mean size is within the margin. Agreement between methods doesn't show that they're right.", "quantities": [{"quantity": "the threshold at 0 K of dissociative attachment, with the electron on what is lost, in eV", "methods_and_checks": ["A threshold is the least energy that an electron has to bring for the parts at rest, with no barrier or resonance calculated, and a negative one means that the step gives out energy. Single points in PySCF, in a triple-zeta basis with diffuse functions (quadruple zeta for CCSD(T)), on ωB97X-D3(BJ) structures, with a shared spin–orbit shift and, unless the value is vertical, zero-point energy. A member may never have been made. Each ion has the lowest form that any start reached. Other isomers weren't searched for, and may lie lower. Thresholds of attachment aren't checked against measurements."], "members": [{"member": "e⁻ + SnF4 → SnF3 + F⁻", "ωB97M-V": 1.17, "PBE0-D3(BJ)": 1.15, "r²SCAN-D4": 1.17, "B2GP-PLYP-D3(BJ)": 1.14, "CCSD(T)": 1.33}, {"member": "e⁻ + SnF3(NH2) → SnF2(NH2) + F⁻", "ωB97M-V": 1.31, "PBE0-D3(BJ)": 1.25, "r²SCAN-D4": 1.23, "B2GP-PLYP-D3(BJ)": 1.25, "CCSD(T)": 1.43}, {"member": "e⁻ + SnF2(NH2)2 → SnF(NH2)2 + F⁻", "ωB97M-V": 1.55, "PBE0-D3(BJ)": 1.47, "r²SCAN-D4": 1.43, "B2GP-PLYP-D3(BJ)": 1.48, "CCSD(T)": 1.64}, {"member": "e⁻ + SnF(NH2)3 → Sn(NH2)3 + F⁻", "ωB97M-V": 1.7, "PBE0-D3(BJ)": 1.61, "r²SCAN-D4": 1.57, "B2GP-PLYP-D3(BJ)": 1.62, "CCSD(T)": 1.77}], "agreement": {"margin": 0.05, "all methods": {"on_each_member's_sign": {"agree": 4, "disagree": 0}, "on_each_pair's_order": {"agree": 6, "disagree": 0}}, "PBE0-D3(BJ) against ωB97M-V": {"on_each_member's_sign": {"agree": 4, "disagree": 0}, "on_each_pair's_order": {"agree": 6, "disagree": 0}, "mean_difference": -0.0625, "mean_absolute_difference_as_percent_of_the_mean_size": 4.4, "mean_absolute_difference_in_changes_between_members_as_percent_of_their_mean_size": 12.6}, "r²SCAN-D4 against ωB97M-V": {"on_each_member's_sign": {"agree": 4, "disagree": 0}, "on_each_pair's_order": {"agree": 6, "disagree": 0}, "mean_difference": -0.0825, "mean_absolute_difference_as_percent_of_the_mean_size": 5.8, "mean_absolute_difference_in_changes_between_members_as_percent_of_their_mean_size": 23.5}, "B2GP-PLYP-D3(BJ) against ωB97M-V": {"on_each_member's_sign": {"agree": 4, "disagree": 0}, "on_each_pair's_order": {"agree": 6, "disagree": 0}, "mean_difference": -0.06, "mean_absolute_difference_as_percent_of_the_mean_size": 4.2, "mean_absolute_difference_in_changes_between_members_as_percent_of_their_mean_size": 8.7}, "CCSD(T) against ωB97M-V": {"on_each_member's_sign": {"agree": 4, "disagree": 0}, "on_each_pair's_order": {"agree": 6, "disagree": 0}, "mean_difference": 0.11, "mean_absolute_difference_as_percent_of_the_mean_size": 7.7, "mean_absolute_difference_in_changes_between_members_as_percent_of_their_mean_size": 16.4}}}, {"quantity": "the threshold at 0 K of dissociative ionisation, in eV", "methods_and_checks": ["A threshold is the least energy that an electron has to bring for the parts at rest, with no barrier or resonance calculated, and a negative one means that the step gives out energy. Single points in PySCF, in a triple-zeta basis with diffuse functions (quadruple zeta for CCSD(T)), on ωB97X-D3(BJ) structures, with a shared spin–orbit shift and, unless the value is vertical, zero-point energy. A member may never have been made. Each ion has the lowest form that any start reached. Other isomers weren't searched for, and may lie lower. The check that follows covers only the members that are marked as within it. On 16 measured thresholds of dissociative ionisation (of halomethanes, three hydrides and three carbonyls), ωB97M-V is off by a mean of 0.25 eV (2.1%), which passes the limit of 3% that was set beforehand, as do its trends."], "members": [{"member": "e⁻ + SnF4 → SnF3⁺ + F + 2 e⁻", "ωB97M-V": 14.65, "PBE0-D3(BJ)": 14.53, "r²SCAN-D4": 14.67, "B2GP-PLYP-D3(BJ)": 14.66, "CCSD(T)": 14.77}, {"member": "e⁻ + SnF3(NH2) → SnF2(NH2)⁺ + F + 2 e⁻", "note": "SnF2(NH2)⁺ keeps 1 imaginary mode, of up to 148i cm⁻¹, which pushing the atoms that way didn't remove.", "ωB97M-V": 13.42, "PBE0-D3(BJ)": 13.29, "r²SCAN-D4": 13.46, "B2GP-PLYP-D3(BJ)": 13.41, "CCSD(T)": 13.53}, {"member": "e⁻ + SnF2(NH2)2 → SnF(NH2)2⁺ + F + 2 e⁻", "ωB97M-V": 12.44, "PBE0-D3(BJ)": 12.29, "r²SCAN-D4": 12.46, "B2GP-PLYP-D3(BJ)": 12.4, "CCSD(T)": 12.54}, {"member": "e⁻ + SnF(NH2)3 → Sn(NH2)3⁺ + F + 2 e⁻", "note": "Sn(NH2)3⁺ keeps 2 imaginary modes, of up to 77i cm⁻¹, which pushing the atoms that way didn't remove.", "ωB97M-V": 11.59, "PBE0-D3(BJ)": 11.45, "r²SCAN-D4": 11.65, "B2GP-PLYP-D3(BJ)": 11.55, "CCSD(T)": 11.7}], "agreement": {"margin": 0.05, "all methods": {"on_each_member's_sign": {"agree": 4, "disagree": 0}, "on_each_pair's_order": {"agree": 6, "disagree": 0}}, "PBE0-D3(BJ) against ωB97M-V": {"on_each_member's_sign": {"agree": 4, "disagree": 0}, "on_each_pair's_order": {"agree": 6, "disagree": 0}, "mean_difference": -0.135, "mean_absolute_difference_as_percent_of_the_mean_size": 1.0, "mean_absolute_difference_in_changes_between_members_as_percent_of_their_mean_size": 1.0}, "r²SCAN-D4 against ωB97M-V": {"on_each_member's_sign": {"agree": 4, "disagree": 0}, "on_each_pair's_order": {"agree": 6, "disagree": 0}, "mean_difference": 0.035, "mean_absolute_difference_as_percent_of_the_mean_size": 0.3, "mean_absolute_difference_in_changes_between_members_as_percent_of_their_mean_size": 1.4}, "B2GP-PLYP-D3(BJ) against ωB97M-V": {"on_each_member's_sign": {"agree": 4, "disagree": 0}, "on_each_pair's_order": {"agree": 6, "disagree": 0}, "mean_difference": -0.02, "mean_absolute_difference_as_percent_of_the_mean_size": 0.2, "mean_absolute_difference_in_changes_between_members_as_percent_of_their_mean_size": 1.8}, "CCSD(T) against ωB97M-V": {"on_each_member's_sign": {"agree": 4, "disagree": 0}, "on_each_pair's_order": {"agree": 6, "disagree": 0}, "mean_difference": 0.11, "mean_absolute_difference_as_percent_of_the_mean_size": 0.8, "mean_absolute_difference_in_changes_between_members_as_percent_of_their_mean_size": 0.6}}}, {"quantity": "the threshold at 0 K of dissociative attachment, with the electron on what remains, in eV", "methods_and_checks": ["A threshold is the least energy that an electron has to bring for the parts at rest, with no barrier or resonance calculated, and a negative one means that the step gives out energy. Single points in PySCF, in a triple-zeta basis with diffuse functions (quadruple zeta for CCSD(T)), on ωB97X-D3(BJ) structures, with a shared spin–orbit shift and, unless the value is vertical, zero-point energy. A member may never have been made. Each ion has the lowest form that any start reached. Other isomers weren't searched for, and may lie lower. Thresholds of attachment aren't checked against measurements."], "members": [{"member": "e⁻ + SnF4 → SnF3⁻ + F", "ωB97M-V": 0.37, "PBE0-D3(BJ)": 0.34, "r²SCAN-D4": 0.49, "B2GP-PLYP-D3(BJ)": 0.31, "CCSD(T)": 0.5}, {"member": "e⁻ + SnF3(NH2) → SnF2(NH2)⁻ + F", "ωB97M-V": 1.41, "PBE0-D3(BJ)": 1.38, "r²SCAN-D4": 1.49, "B2GP-PLYP-D3(BJ)": 1.36, "CCSD(T)": 1.5}, {"member": "e⁻ + SnF2(NH2)2 → SnF(NH2)2⁻ + F", "ωB97M-V": 2.29, "PBE0-D3(BJ)": 2.26, "r²SCAN-D4": 2.33, "B2GP-PLYP-D3(BJ)": 2.25, "CCSD(T)": 2.35}, {"member": "e⁻ + SnF(NH2)3 → Sn(NH2)3⁻ + F", "ωB97M-V": 3.03, "PBE0-D3(BJ)": 2.97, "r²SCAN-D4": 3.02, "B2GP-PLYP-D3(BJ)": 2.97, "CCSD(T)": 3.03}], "agreement": {"margin": 0.05, "all methods": {"on_each_member's_sign": {"agree": 4, "disagree": 0}, "on_each_pair's_order": {"agree": 6, "disagree": 0}}, "PBE0-D3(BJ) against ωB97M-V": {"on_each_member's_sign": {"agree": 4, "disagree": 0}, "on_each_pair's_order": {"agree": 6, "disagree": 0}, "mean_difference": -0.0375, "mean_absolute_difference_as_percent_of_the_mean_size": 2.1, "mean_absolute_difference_in_changes_between_members_as_percent_of_their_mean_size": 1.0}, "r²SCAN-D4 against ωB97M-V": {"on_each_member's_sign": {"agree": 4, "disagree": 0}, "on_each_pair's_order": {"agree": 6, "disagree": 0}, "mean_difference": 0.0575, "mean_absolute_difference_as_percent_of_the_mean_size": 3.5, "mean_absolute_difference_in_changes_between_members_as_percent_of_their_mean_size": 4.9}, "B2GP-PLYP-D3(BJ) against ωB97M-V": {"on_each_member's_sign": {"agree": 4, "disagree": 0}, "on_each_pair's_order": {"agree": 6, "disagree": 0}, "mean_difference": -0.0525, "mean_absolute_difference_as_percent_of_the_mean_size": 3.0, "mean_absolute_difference_in_changes_between_members_as_percent_of_their_mean_size": 0.8}, "CCSD(T) against ωB97M-V": {"on_each_member's_sign": {"agree": 4, "disagree": 0}, "on_each_pair's_order": {"agree": 6, "disagree": 0}, "mean_difference": 0.07, "mean_absolute_difference_as_percent_of_the_mean_size": 3.9, "mean_absolute_difference_in_changes_between_members_as_percent_of_their_mean_size": 4.7}}}]}